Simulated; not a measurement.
{"formula": "Ga2S3", "space_group": "Cc", "property": "band gap", "method": {"name": "HSE06, without phonons or spin–orbit coupling, but for the values that name the coupling", "program": "dft", "known_error": "In our tests on 150 semiconductors to which it gave 1 to 4 eV, HSE06 missed the measured gap by 0.3 eV on average, and was up to about 1 eV too narrow in ionic ones."}, "structure": {"cell": {"a": 11.254, "b": 6.458, "c": 7.059, "beta": 121.07}, "sites": [["Ga", "4a", 0, 0.0664, 0], ["Ga", "4a", 0.1591, 0.4023, 0.4903], ["S", "4a", 0.0303, 0.4128, 0.1076], ["S", "4a", 0.2021, 0.0893, 0.6343], ["S", "4a", 0.3631, 0.413, 0.117]], "relaxed_in": "r²SCAN", "starting_structure": "a measured one from the Crystallography Open Database"}, "values": {"band_gap_eV": 2.95, "gap_type": "direct", "valence_top_at": "Γ", "conduction_bottom_at": "Γ", "least_direct_gap_eV": 2.95, "band_gap_with_spin_orbit_eV": 2.95}, "measured": ["Measured: band gap 3.2 eV.", "Measured: band gap 3.05 eV (monoclinic, single crystal, 300 K, thermoreflectance).", "Measured: optical gap 3.44 eV (α, monoclinic)."], "ground_state": {"method": "r²SCAN", "program": "dft", "energy_above_hull_meV_per_atom": 0, "band_gap_eV": 2.33, "magnetic_order": "none"}, "notes_on_the_results": {"notes": ["Spin–orbit coupling doesn't change the gap in r²SCAN on this structure, and so is taken not to change HSE06's."]}, "run_times": {"this_property": ["HSE06 single point with band energies (10 atoms, 48 k-points, bands at 3 k-points): 72 s on 16 vCPUs (AMD EPYC).", "r²SCAN+SOC single point with band energies (10 atoms, 48 k-points, with a search for the band edges): 2.5 min on 16 vCPUs (Intel Xeon).", "Together these used 59 vCPU-minutes.", "Of these, the runs added for a study of the band edges with spin–orbit coupling used 40 vCPU-minutes."]}}